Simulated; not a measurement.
{"formula": "V2I3Br3", "space_group": "Pm", "property": "band gap", "method": {"name": "HSE06, without phonons or spin–orbit coupling, but for the values that name the coupling", "program": "dft", "known_error": "In our tests on 44 magnetic insulators of 3d metals, HSE06 missed the measured gap, mostly an edge of absorption, by 0.7 eV on average, and was usually too wide."}, "notes": ["Whether the gap is direct is judged in the zone of the magnetic cell, which is twice as large as the crystal's primitive cell and folds its bands.", "HSE06 can hold up moments and open a false gap in a compound that is really a metal, as many with one d electron or a mixed valence are.", "That is with the moments along c, and is only an estimate, since a magnet's band edges may be other states in the two methods.", "The remaining notes are on the crystal's structure and ground state.", "r²SCAN+U+rVV10 can choose the wrong magnetic order, or give one to a crystal that really has none."], "values": {"band_gap_eV": 1.85, "gap_type": "indirect", "least_direct_gap_eV": 1.93, "band_gap_with_spin_orbit_eV": 1.78, "sizes_of_the_largest_moments_within_atomic_spheres_μB": {"V": 1.84}}, "structure": {"cell": {"a": 6.678, "b": 6.413, "c": 6.89, "beta": 118.31}, "sites": [["V", "2c", 0, 0.2528, 0], ["I", "1a", 0.0144, 0, 0.6852], ["I", "1a", 0.3257, 0, 0.3167], ["I", "1b", 0.6717, 0.5, 0.68], ["Br", "1a", 0.7069, 0, 0.0078], ["Br", "1b", 0.2978, 0.5, 0.995], ["Br", "1b", 0.9861, 0.5, 0.2845]], "relaxed_in": "r²SCAN+U+rVV10 (U = 1 eV on V)", "starting_structure": "a calculated one from the Open Quantum Materials Database"}, "ground_state": {"method": "r²SCAN+U+rVV10", "program": "dft", "energy_above_hull_meV_per_atom": 50, "band_gap_eV": 0.93, "band_gap_with_spin_orbit_eV": 0.86, "magnetic_order": "antiferromagnetic"}, "notes_on_the_results": {"notes": ["The gap with spin–orbit coupling is HSE06's, less the 0.07 eV that the coupling takes from the gap in r²SCAN+U+rVV10 on this structure."]}, "run_times": {"this_property": ["HSE06 single point with band energies (16 atoms, 18 k-points, bands at 8 k-points, spin-polarised): 95 s on 16 vCPUs (Intel Xeon)."]}}